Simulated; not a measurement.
{"formula": "CdBeS2", "space_group": "Pmc2_1", "property": "surface energy and band edges", "of": {"face": "(1 0 0)", "terminations": ["BeS, with CdS at 1.85 Å beneath it as cut", "CdS, with BeS at 1.85 Å beneath it as cut"]}, "method": {"name": "r²SCAN on a slab, with HSE06 for the band edges that are marked so", "program": "dft", "known_error": "In our tests on ten faces, ionisation energies were on average 0.4 eV off in HSE06 and 0.8 in r²SCAN, and up to 1.1 and 1.7 too low (MgO), and seven faces' affinities 0.3 and 0.4 eV off on average, and up to 0.9 and 1.2; the surface energy is untested."}, "notes": ["The cut breaks 4.8 Be–S (2.18 Å) and 4.8 Cd–S (2.52 Å) bonds per nm², for the two new faces together.", "The slab's two sides differ, so its energy and stress are their means, and any pair of numbers is in the order of the terminations.", "The slab is bare and stoichiometric. A learned potential (PET-OMat) chose its cut and starting positions, from which r²SCAN relaxed it, with its middle held. A reconstruction may have been missed.", "The remaining notes are on the crystal's structure and ground state.", "The gap in r²SCAN is typically 20 to 30% too narrow, by our tests."], "structure": {"cell": {"a": 3.695, "b": 6.698, "c": 6.224}, "sites": [["Cd", "2a", 0, 0.1755, 0], ["Be", "2b", 0.5, 0.3453, 0.4942], ["S", "2a", 0, 0.193, 0.4058], ["S", "2b", 0.5, 0.3787, 0.8335]], "relaxed_in": "r²SCAN", "starting_structure": "a calculated one from the Alexandria database", "slab": {"atoms": 40, "thickness_A": 18.5, "surface_cell": {"a": 6.22, "b": 6.7, "gamma": 90.0}}}, "values": {"mean_surface_energy_J_per_m2": 0.4, "ionisation_energy_eV": [6.4, 5.69], "electron_affinity_eV": [3.7, 2.99], "ionisation_energy_hse06_eV": [6.77, 6.02], "electron_affinity_hse06_eV": [3.52, 2.77], "mean_tensile_surface_stress_averaged_over_directions_N_per_m": 0.4, "outer_atoms_move_out_from_slab_middle_A": [{"Be": -0.47, "S": 0.18}, {"Cd": -0.32, "S": 0.0}]}, "ground_state": {"method": "r²SCAN", "program": "dft", "energy_above_hull_meV_per_atom": 63, "magnetic_order": "none"}, "run_times": {"this_property": ["The learned potential PET-OMat, first guess at the structure, which DFT may not use (8 atoms): 11 s on 4 vCPUs (AMD EPYC).", "The learned potential PET-OMat, screening and relaxations of candidate slabs, 3 runs (at most 128 atoms): from 25 s (1 face) to 5.7 min (13 faces) on 16 vCPUs, summing to 7.3 min.", "r²SCAN relaxation in a fixed cell, 6 runs (cell with vacuum): from 8 s (24 atoms, 9 k-points, 4 steps) to 21 s (48 atoms, 9 k-points, 5 steps) on 16 vCPUs (AMD EPYC), summing to 82 s.", "r²SCAN relaxation in a fixed cell, 2 runs (16 atoms, 15 k-points, cell with vacuum, 4 steps): 30 to 31 s each on 4 vCPUs (Intel Xeon).", "r²SCAN single point, 4 runs (12 k-points, cell with vacuum): from 10 s (32 atoms) to 13 s (40 atoms) on 16 vCPUs (AMD EPYC), summing to 45 s.", "r²SCAN single point, 12 runs: from 8 s (16 atoms, 8 k-points, cell with vacuum) to 53 s (24 atoms, 24 k-points, cell with vacuum) on 4 vCPUs, summing to 5.2 min.", "r²SCAN single point with band energies, 4 runs (cell with vacuum): from 14 s (24 atoms, 24 k-points, bands at 26 k-points) to 28 s (40 atoms, 12 k-points, bands at 16 k-points) on 16 vCPUs (AMD EPYC), summing to 89 s.", "r²SCAN single point with band energies, 2 runs (8 atoms, bands at 1 k-point): 11 s (54 k-points) and 12 s (72 k-points) on 4 vCPUs (Intel Xeon).", "HSE06 single point, 5 runs: from 12 s (8 atoms, 72 k-points) to 27 s (32 atoms, 4 k-points, cell with vacuum) on 16 vCPUs (AMD EPYC), summing to 81 s.", "Together these used 3.7 vCPU-hours.", "These runs were for 4 cuts of its faces together."]}}